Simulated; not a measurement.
{"property": "capture of carriers at a defect's level", "host": "α-Al₂O₃", "formula": "Al2O3", "space_group": "R-3c", "defect": "N on a site of O next to a vacancy of Al", "symbol": "N_O–v_Al", "level": "(-1/-2)", "method": "Every value is calculated by DFT, and not measured, in our plane-wave PAW DFT code. Each is under its method's name: the screened hybrid HSE06; DD-r²SCAN, which is r²SCAN with a share of 1/ε∞ = 0.322 of unscreened exact exchange; the middle-range hybrid HISS; or plain r²SCAN, whose gap is too narrow. The cell has 190 sites, on r²SCAN's lattice, with one mean-value k-point and smooth cutoffs centred on 510 eV (HSE06 and HISS) and 540 eV (DD-r²SCAN and r²SCAN). Each charge's start came from a search of many sites, shapes and spins in r²SCAN and HSE06, on an earlier build. HSE06 relaxed those starts. To find two states that a downhill path joins, one charge's structure is then given the other charge and relaxed. Each method relaxed both states at those spins, and followed each along the line through the minima, with closed shells kept unpolarised. Lower electronic states were searched for at both minima's structures, and not at the other points. The points take a looser SCF tolerance than the default, which moved a test's energy by under 0.2 meV. Where the carrier leaves its orbital on the defect, the difference of the two curves is extended as a straight line. Levels have Kumagai and Oba's correction (Phys. Rev. B 89, 195205), and count from that method's own band edges. The ions beyond the cell are added, as a second vibration that a point charge displaces, to the relaxation energies, Huang–Rhys factors, light, barriers and cross-sections. Cross-sections follow Alkauskas, Yan and Van de Walle (Phys. Rev. B 90, 075202), on each method's anharmonic curves. All take HSE06's electron–phonon coupling with the bands within 26 meV of the edge, uncorrected for the cell's charge, and a point charge's Sommerfeld factor at HSE06's harmonic mean mass. That analysis is by our own code. There is no spin–orbit coupling, dispersion term, vibrational entropy or narrowing of the gap by vibrations.", "lab_check": {"result": "This kind missed most of the marks that were set before it was compared with measurements. Only its levels passed. The figures are HSE06's, mostly for Si, Ge and GaN, and no gate oxide or silicon nitride was checked.", "levels": "Passed in HSE06 and DD-r²SCAN, and missed in the other two. 55 of 57 were found, and missed by 0.13 eV on average (10% of the gap), and by up to 0.67. DD-r²SCAN's missed by 0.13, HISS's by 0.18 and r²SCAN's by 0.28. Differences within a host missed by 0.14 eV, which is 90% of their mean size, though those over 0.2 eV had the right sign in 93% of pairs. The only three in oxides (Ga₂O₃ and ZnO) were all about 0.4 eV too shallow (34 to 71% of their depth). HSE06's gaps of GaN and AlN are 8% too narrow, and the other hybrids' 5 to 16% too wide. Oxides' gaps may be further off.", "relaxation_energies": "Missed. 20 were too large by 0.17 eV on average (53% of the measured mean), as an offset and not a factor, and the other hybrids' were larger still. In GaN about 0.07 eV of that comes from how the measured ones are defined. Changes within a host were good to 28%, and those over 0.1 eV had the right sign in 96% of pairs. Ten phonon energies were 37% too low, largely as they leave out the ions beyond the cell.", "light": "Missed. All 16 energies were too low, by 0.45 eV on average (17%; DD-r²SCAN's missed by 12% and HISS's by 11%) and by up to 1.3 in ZnO, though changes over 0.2 eV within a host all had the right sign. Ten widths in GaN were within 11% on average, but their order was unreliable.", "cross_sections": "Missed badly. 30 of 44 got a value. The 16 that release under three times their relaxation energy were off by a median factor of 10, and by up to 10⁵. The other 14 were off by a median factor of about 6,000, and by up to 10¹⁰ or more, nearly all too low, as were all 7 at attractive centres.", "barriers": "Missed. The cross-sections' own had a value for only 11, which missed by 0.02 eV on average, or as much as their size. Of the 16 classical barriers on the curves, 8 were under 0.1 eV, and the rest were 0.12 to 2.3 eV. So a high barrier or a small cross-section here doesn't show that the real capture is slow."}, "known_error": "A random sample, of 69 levels of 25 defects, was repeated in HSE06 in a cell about twice as large, at one k-point. In gaps over 2 eV the levels moved by 0.3% of the gap on average, the relaxation energies by 1.5% of their mean and the barriers by 5% of theirs. In narrower gaps those were 1.3%, 7% and 27%, the last mostly in a few cases. Cross-sections typically moved under twofold, but at worst by over 10⁵ (in Ge). By the later, fuller set of those repeats, about one in nine distances between the minima, and one in seven Huang–Rhys factors, moved by 10% or more. Searching 26 crossings in all coordinates changed their barriers by about 20% of their mean, and lowered 5 by over 0.1 eV. In a small cell, VASP's HSE06 repeated 172 sums of the two relaxation energies to 0.3% of their mean in the wider gaps, and to 0.5% in the narrower. In one more it ended in another electronic state, and was 55% higher. A barrier that rests on an extended curve is rough. Searching 61 defects again, with three times the random moves, found a lower state at 7 of their 183 stable charges (4%).", "definitions": "Q is the mass-weighted distance along the straight line from the higher charge's minimum (x = 0) to the lower's (x = 1). A charge's relaxation energy is its energy at the other's structure above its own minimum. Its phonon energy is from the cell's curvature along Q about that minimum, and its Huang–Rhys factor counts the phonons in its relaxation. A barrier on the curves is the least classical energy at which the two states meet, with the carrier at its band's edge. Tunnelling or a crossing off the line can make a real activation energy far lower, and a repulsive centre's field adds to it. Marcus's is (released − λ)²/4λ, for the mean relaxation energy λ, where the two are within twofold. A capture is inverted if it releases more than the final charge's relaxation energy. Light's energies are vertical ones, between the level and that band's edge. They're given where they lie in the gap and both charges keep the carrier on the defect, and don't show that it glows. A width is at half height, for a Gaussian. It takes one vibration along the line for all those in the cell, and so is narrower than they would give wherever soft and stiff ones both take part. A cross-section is for direct capture by many phonons alone, into one final structure, and is the coefficient over √(3kT/m), with the density-of-states mass. It leaves out capture through excited or hydrogen-like states, other vibrations, Auger capture and light, so a real one can be far larger. The carrier is taken to be in its band, though many oxides trap holes by themselves. A host's atom between the sites, with an empty site beside it, has sometimes just swung aside by about 1 Å, with its bonds whole. A small v is a vacancy.", "notes_with_values_in_HSE06_unless_they_name_another_method": ["Some of these results are doubtful; see the notes after them."], "band_gap_eV": {"HSE06": 8.11, "DD-r²SCAN": 10.15, "HISS": 9.45, "r²SCAN": 7.15}, "level_above_valence_band_eV": {"HSE06": 1.63, "DD-r²SCAN": 2.72, "HISS": 2.17, "r²SCAN": 0.98}, "distance_between_the_minima_u½Å": {"HSE06": 1.49, "DD-r²SCAN": 1.6, "HISS": 1.6, "r²SCAN": 0.96}, "longest_move_of_an_atom_Å": {"HSE06": 0.16, "DD-r²SCAN": 0.19, "HISS": 0.19, "r²SCAN": 0.1}, "part_of_each_relaxation_energy_from_ions_beyond_the_cell_eV": 0.39, "states": [{"charge": -1, "net_spin_μB": 1, "structure_in_HSE06": "One Al lies between the sites, with 6 O at 1.91 to 1.93 Å. One N lies on a 4-fold site of O, with 3 Al at 1.87 to 2.15 Å. A 6-fold site of Al is empty, 1.91 Å from the Al and 5.43 Å from the N. A 6-fold site of Al is empty, 1.93 Å from the Al and 2.10 Å from the N. The two empty sites are 3.85 Å apart. Those two atoms are 3.64 Å apart.", "relaxation_is_a_rough_one_from_an_extended_curve_in": "HSE06", "relaxation_energy_eV": {"HSE06": 1.21, "DD-r²SCAN": 1.58, "HISS": 1.57, "r²SCAN": 0.6}, "phonon_energy_meV": {"HSE06": 60, "DD-r²SCAN": 63, "HISS": 63, "r²SCAN": 52}, "Huang_Rhys_factor": {"HSE06": 17.0, "DD-r²SCAN": 23.0, "HISS": 22.0, "r²SCAN": 7.7}}, {"charge": -2, "net_spin_μB": 2, "structure_in_HSE06": "One Al lies between the sites, with 6 O at 1.91 to 1.93 Å. One N lies on a 4-fold site of O, with 3 Al at 1.87 to 2.16 Å. A 6-fold site of Al is empty, 1.92 Å from the Al and 5.43 Å from the N. A 6-fold site of Al is empty, 1.93 Å from the Al and 2.10 Å from the N. The two empty sites are 3.85 Å apart. Those two atoms are 3.64 Å apart.", "relaxation_energy_eV": {"HSE06": 1.52, "DD-r²SCAN": 1.71, "HISS": 1.71, "r²SCAN": 0.88}, "phonon_energy_meV": {"HSE06": 67, "DD-r²SCAN": 68, "HISS": 68, "r²SCAN": 67}, "Huang_Rhys_factor": {"HSE06": 20.0, "DD-r²SCAN": 23.0, "HISS": 23.0, "r²SCAN": 11.0}}], "electron_capture": {"reaction": "N_O–v_Al(-1) + e⁻ → N_O–v_Al(-2)", "centre": "repulsive", "energy_released_eV": {"HSE06": 6.48, "DD-r²SCAN": 7.43, "HISS": 7.28, "r²SCAN": 6.17}, "barrier_rests_on_an_extended_curve_in": "HSE06, DD-r²SCAN, HISS and r²SCAN", "barrier_on_the_curves_eV": {"HSE06": "over 2.5", "DD-r²SCAN": "over 2.5", "HISS": "over 2.5", "r²SCAN": "over 2.5"}, "Marcus's_barrier_eV": {"HSE06": "over 2.5", "DD-r²SCAN": "over 2.5", "HISS": "over 2.5", "r²SCAN": "over 2.5"}, "emitted_light_eV": {"HSE06": 4.96, "DD-r²SCAN": 5.72, "HISS": 5.57, "r²SCAN": 5.29}, "its_width_at_0_K_eV": {"HSE06": 0.81, "DD-r²SCAN": 0.84, "HISS": 0.84, "r²SCAN": 0.67}, "absorbed_light_that_frees_the_carrier_eV": {"DD-r²SCAN": 9.01, "HISS": 8.85, "r²SCAN": 6.78}, "doubts_on_the_cross_section": "In HSE06 the capture releases over three times its relaxation energy, where one vibration gives far too little, and other routes usually take over.", "direct_multiphonon_cross_section_at_300_K_cm²": {"HSE06": "under 1e-24", "DD-r²SCAN": "under 1e-24", "HISS": "under 1e-24", "r²SCAN": "under 1e-24"}, "in_HSE06": {"coupling_eV_per_u½Å": 0.0079, "coupling_taken_at": "N_O–v_Al(-1)", "Sommerfeld_factor_at_300_K": 0.011}}, "hole_capture": {"reaction": "N_O–v_Al(-2) + h⁺ → N_O–v_Al(-1)", "centre": "attractive", "energy_released_eV": {"HSE06": 1.63, "DD-r²SCAN": 2.72, "HISS": 2.17, "r²SCAN": 0.98}, "barrier_rests_on_an_extended_curve_in": "HSE06, DD-r²SCAN, HISS and r²SCAN", "barrier_on_the_curves_eV": {"HSE06": 0.05, "HISS": 0.08, "r²SCAN": 0.07}, "Marcus's_barrier_eV": {"HSE06": 0.01, "DD-r²SCAN": 0.18, "HISS": 0.04, "r²SCAN": 0.02}, "emitted_light_eV": {"DD-r²SCAN": 1.14, "HISS": 0.6, "r²SCAN": 0.37}, "its_width_at_0_K_eV": {"DD-r²SCAN": 0.76}, "absorbed_light_that_frees_the_carrier_eV": {"HSE06": 3.15, "DD-r²SCAN": 4.42, "HISS": 3.88, "r²SCAN": 1.86}, "doubts_on_the_cross_section": "A value over 2.0e-14 cm² passes what s-wave scattering allows at 300 K, so it only shows that the capture is very fast.", "direct_multiphonon_cross_section_at_300_K_cm²": {"HSE06": 1.8e-13, "DD-r²SCAN": 5.3e-15, "HISS": 1.1e-13, "r²SCAN": 7.3e-14}, "its_range_among_the_hybrids_in_decades": 1.5, "in_HSE06": {"coupling_eV_per_u½Å": 0.049, "coupling_taken_at": "N_O–v_Al(-1)", "Sommerfeld_factor_at_300_K": 31.0, "coefficient_at_300_K_cm³_per_s": 1.5e-06, "cross_section_cm²": {"150 K": 3.5e-13, "450 K": 1.3e-13}, "its_activation_energy_near_300_K_eV": -0.02}}, "agreement_between_methods": {"the_level_lies": {"in the gap's lower half": "HSE06, DD-r²SCAN, HISS and r²SCAN"}, "the_lower_barrier_on_the_curves_is": {"the hole's": "HSE06, DD-r²SCAN, HISS and r²SCAN"}, "the_electron's_capture_is": {"inverted": "HSE06, DD-r²SCAN, HISS and r²SCAN"}, "the_hole's_capture_is": {"inverted": "HSE06, DD-r²SCAN, HISS and r²SCAN"}, "range_of_λ_among_the_hybrids_as_percent_of_its_mean": 18}, "atoms_in_HSE06": {"orbital_that_takes_the_carrier": "By Löwdin's projections at x = 0.5 and one k-point, which can make like atoms differ, it has 66% on O11 (mostly p) and 10% on O14 (mostly p), and 3% on the half of the atoms that is furthest from the defect.", "bonds_and_near_distances_that_change_most_Å_from_-1_to_-2": ["O13–Al5 1.942 → 2.096", "O11–Al4 1.988 → 1.843", "O11–Al5 1.888 → 1.758", "Al6–O11 1.873 → 1.766", "Al4–O12 1.871 → 1.975", "Al6–O15 1.880 → 1.971", "O11–O4 4.053 → 3.999", "O1–O8 3.944 → 3.984", "O9–O8 2.637 → 2.677"], "shortest_distances_between_a_vacancy's_neighbours_Å": ["O–O 2.61 → 2.61 (2.53 in the perfect crystal)", "O–N 2.64 → 2.64 (2.53 in the perfect crystal)", "O–O 2.64 → 2.68 (2.53 in the perfect crystal)", "O–O 2.67 → 2.68 (2.53 in the perfect crystal)", "O–O 2.70 → 2.68 (2.53 in the perfect crystal)", "O–N 2.74 → 2.75 (2.53 in the perfect crystal)"], "columns": "atom | place at x = 0, in Å from the defect's middle | move to x = 1, in Å | moments at x = 0 and 1, in μB | Bader charges likewise", "nearest_atoms": ["Al1 | -0.20 -0.35 0.82 | 0.00 0.00 0.00 | 0.00 0.00 | 2.59 2.58", "N1 | 0.58 1.07 -2.44 | 0.00 0.00 0.00 | 1.45 1.45 | -1.02 -1.02", "Al2 | -0.27 2.41 -1.47 | 0.00 0.00 0.01 | 0.05 0.05 | 2.58 2.58", "O1 | 0.71 1.01 1.82 | 0.02 0.00 -0.03 | -0.01 0.00 | -1.72 -1.72", "O2 | 1.45 -0.45 -0.17 | 0.00 -0.01 -0.01 | 0.01 0.02 | -1.72 -1.72", "O3 | -1.12 -1.72 -0.15 | 0.00 -0.01 -0.01 | 0.00 0.00 | -1.72 -1.72", "O4 | 0.53 -1.84 1.78 | 0.00 0.00 -0.01 | 0.00 0.00 | -1.72 -1.72", "O5 | -1.85 -0.23 1.79 | 0.01 -0.01 -0.01 | -0.01 0.00 | -1.72 -1.72", "O6 | -0.93 1.16 -0.13 | 0.00 0.00 0.00 | 0.01 0.01 | -1.72 -1.72", "Al3 | 2.28 0.98 -3.38 | 0.00 0.00 0.00 | 0.06 0.06 | 2.58 2.57", "O7 | -1.66 -0.32 -2.56 | 0.00 0.00 0.00 | 0.08 0.08 | -1.66 -1.66", "O8 | -0.96 -1.66 4.18 | -0.01 -0.03 -0.01 | -0.01 0.00 | -1.70 -1.71", "O9 | 1.32 -0.34 4.19 | 0.04 -0.02 -0.02 | -0.02 0.00 | -1.69 -1.71", "O10 | 0.58 -1.68 -2.58 | 0.00 0.00 0.00 | 0.02 0.02 | -1.70 -1.70", "O11 | -1.02 1.01 4.21 | 0.06 -0.02 -0.04 | -0.74 0.00 | -1.04 -1.71", "Al4 | -0.16 -0.43 5.28 | -0.03 0.07 -0.11 | -0.01 0.00 | 2.59 2.59", "Al5 | -2.57 0.98 3.14 | 0.14 -0.02 0.08 | -0.01 0.00 | 2.59 2.59", "Al6 | -0.14 2.48 4.97 | -0.06 -0.08 -0.04 | -0.01 0.00 | 2.58 2.58", "O12 | 0.75 -1.75 6.25 | 0.00 0.01 -0.01 | 0.00 0.00 | -1.73 -1.72", "O13 | -4.05 1.02 1.88 | 0.01 0.01 0.00 | 0.00 0.00 | -1.73 -1.73", "O14 | -1.65 2.38 6.21 | -0.01 0.05 0.08 | -0.09 0.00 | -1.66 -1.73", "O15 | 0.56 3.67 6.24 | -0.02 0.00 -0.01 | 0.00 0.00 | -1.73 -1.73"]}, "curves_in_HSE06": {"columns": "x | Q in u½Å | the cell's energy in eV above its own minimum, of N_O–v_Al(-1) | of N_O–v_Al(-2). Brackets mark a point that the curve leaves out, as one charge's electrons are changing their state there or before it, and a dash one that wasn't obtained.", "points": ["-1.60 | -2.39 | 2.609 | (4.731)", "-1.19 | -1.77 | 1.406 | (3.568)", "-0.78 | -1.17 | 0.605 | (2.804)", "-0.39 | -0.58 | 0.147 | (2.055)", "0.00 | 0.00 | 0.000 | 1.123", "0.25 | 0.37 | 0.058 | 0.641", "0.50 | 0.75 | 0.227 | 0.289", "0.75 | 1.12 | 0.477 | 0.074", "1.00 | 1.49 | (0.694) | 0.000", "1.35 | 2.01 | (0.919) | 0.148", "1.70 | 2.53 | – | 0.611", "2.04 | 3.04 | – | 1.413", "2.39 | 3.57 | – | 2.617"]}, "host_crystal": {"primitive_cell_Å": ["-4.7596 0.0000 0.0000", "2.3798 -4.1219 0.0000", "-2.3798 1.3740 4.3321"], "supercell_matrix": [[-2, -3, -1], [0, 2, -1], [3, 0, -1]], "nearest_image_Å": 12.7, "means_over_directions_in_r²SCAN": {"optical_permittivity": 3.1, "static_permittivity": 10.1, "mean_longitudinal_optical_phonon_meV": 108}, "masses_of_one_band_and_valley_in_HSE06": {"electron": {"density_of_states": 0.38, "harmonic_mean": 0.38}, "hole": {"density_of_states": 2.1, "harmonic_mean": 0.9}}}, "notes_on_the_results": {"notes_with_values_in_HSE06_unless_they_name_another_method": ["This N_O–v_Al(-1) lies 1.51 eV above the lowest that was found at that charge, and so is metastable. The level between the two charges' lowest states is at 3.15 eV from the valence band's edge.", "N_O–v_Al(-1) has opposed moments, and may be a broken-symmetry stand-in for its true spin state.", "N_O–v_Al(-2) is never the lowest charge (a negative U), by at least 0.14 eV: -1 and -3 are equal at 3.01 eV from the valence band's edge.", "In HSE06, HISS and r²SCAN N_O–v_Al(-2) changes its electronic state on the way to the conduction band, probably as its remaining hole hops to the carrier's atom. Its curve is extended from before that change."]}, "run_times": ["HSE06 relaxation and search for lower electronic states in our DFT code, 4 runs (189 atoms): 20 to 46 s each on one H100.", "HSE06 in our DFT code: both charges' relaxations, the points of both curves, and the searches for lower electronic states (189 atoms): 474 s on one H100.", "HSE06 relaxation of the perfect supercell, and band edges in the primitive cell, in our DFT code (190 atoms): 22 s on one H200.", "HSE06 electron–phonon couplings with the band edges in our DFT code (189 atoms): 134 s on one H100.", "DD-r²SCAN in our DFT code: both charges' relaxations, the points of both curves, and the searches for lower electronic states (189 atoms): 284 s on one H100.", "DD-r²SCAN relaxation of the perfect supercell, and band edges in the primitive cell, in our DFT code (190 atoms): 14 s on one H200.", "HISS in our DFT code: both charges' relaxations, the points of both curves, and the searches for lower electronic states (189 atoms): 302 s on one H100.", "HISS relaxation of the perfect supercell, and band edges in the primitive cell, in our DFT code (190 atoms): 28 s on one H200.", "r²SCAN in our DFT code: both charges' relaxations, the points of both curves, and the searches for lower electronic states (189 atoms): 1,281 s on 32 vCPUs (AMD EPYC 9755).", "r²SCAN relaxation of the perfect supercell, and band edges in the primitive cell, in our DFT code (190 atoms): 12 s on 32 vCPUs (AMD EPYC)."]}